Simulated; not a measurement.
{"formula": "PbScO2F", "space_group": "P4mm", "property": "spin–orbit splittings at the band edges", "method": {"name": "r²SCAN with spin–orbit coupling", "program": "dft", "known_error": "In our tests on 11 semiconductors with no atom heavier than tellurium, r²SCAN's split-off energies were typically 5% under the measured ones (in Carrier and Wei, arXiv:cond-mat/0403409), while its gaps are usually too narrow, and its spin splittings have had only one test against measurement (Sakano et al., arXiv:1205.3005)."}, "notes": ["The bands, and so the gap, were made self-consistent with spin–orbit coupling, with no atom moved.", "Coordinates of k are in the reciprocal axes of the conventional cell.", "The remaining notes are on the crystal's structure and ground state.", "The gap in r²SCAN is typically 20 to 30% too narrow, by our tests.", "With spin–orbit coupling a gap in r²SCAN is usually too narrow, so it needn't be nearer the real one than the gap without."], "structure": {"cell": {"a": 4.093, "c": 4.358}, "sites": [["Pb", "1a", 0, 0, 0], ["Sc", "1b", 0.5, 0.5, 0.3793], ["O", "2c", 0.5, 0, 0.2984], ["F", "1b", 0.5, 0.5, 0.8444]], "relaxed_in": "r²SCAN", "starting_structure": "a calculated one from the Open Quantum Materials Database"}, "values": {"r²SCAN_gap_without_the_coupling_eV": 3.03, "r²SCAN_gap_with_the_coupling_eV": 2.76, "valence_top_at": "near k = (0.18, 0, 0.49)", "conduction_bottom_at": "near k = (0.04, 0, 0.5)", "valence_spin_splitting_meV": 11, "conduction_spin_splitting_meV": 100, "conduction_spin_splitting_coefficient_α_eV_Å": 0.94}, "ground_state": {"method": "r²SCAN", "program": "dft", "energy_above_hull_meV_per_atom": 29, "magnetic_order": "none"}, "notes_on_the_results": {"notes": ["Without the coupling, neither edge is a threefold level that lies clear of the other bands, so no split-off energy is given.", "Spins at the valence edge: the band's two branches lie 11 meV apart. The edge is a valley away from the k-points at which time reversal makes them meet, so it has no linear coefficient. Of such points the band comes nearest to the edge at Z, 192 meV lower, near which its branches part by 2αk, with α of 0.06 eV Å across [0 0 1] and next to nothing along it.", "Spins at the conduction edge: the band's two branches lie 103 meV apart. The edge lies 0.055 Å⁻¹ from Z, where time reversal makes them meet, and 25 meV lower than the band there. Near Z they part by 2αk, with a linear coefficient α of 0.94 eV Å across [0 0 1] and next to nothing along it. The spins circle round the point at right angles to k, in Rashba's pattern. Their component along any one axis makes up at most 50% of their squared length, with each direction of k weighted by its splitting squared. Rashba's pattern makes up 100% of the spins' squared length, with the same weights."]}, "run_times": {"this_property": ["r²SCAN+SOC single point with band energies (5 atoms, 128 k-points, with a search for the band edges over many further k-points): 35 s on 16 vCPUs (Intel Xeon)."]}}